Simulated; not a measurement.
{"formula": "Tl2GeCl4", "space_group": "I4/mmm", "property": "band gap", "method": {"name": "HSE06, without phonons or spin–orbit coupling, but for the values that name the coupling", "program": "dft", "known_error": "In our tests on 150 semiconductors to which it gave 1 to 4 eV, HSE06 missed the measured gap by 0.3 eV on average, and was up to about 1 eV too narrow in ionic ones."}, "notes": ["The change that spin–orbit coupling makes to the gap is from HSE06 made self-consistent with it.", "If this is a halide perovskite, its gap with the coupling is far too narrow: in our tests by 0.5 eV with germanium, and in static cubic cells by 1.1 to 2.1 with tin and 1.5 with lead.", "Coordinates of k are in the reciprocal axes of the conventional cell."], "values": {"band_gap_eV": 1.95, "gap_type": "direct", "valence_top_at": "zone-boundary point k = (0.5, 0.5, 0)", "conduction_bottom_at": "zone-boundary point k = (0.5, 0.5, 0)", "least_direct_gap_eV": 1.95, "band_gap_with_spin_orbit_eV": 1.87, "least_direct_gap_with_spin_orbit_eV": 1.87}, "structure": {"cell": {"a": 5.12, "c": 15.768}, "sites": [["Tl", "4e", 0, 0, 0.3583], ["Ge", "2a", 0, 0, 0], ["Cl", "4c", 0, 0.5, 0], ["Cl", "4e", 0, 0, 0.1673]], "relaxed_in": "r²SCAN+rVV10", "starting_structure": "a calculated one from the Open Quantum Materials Database"}, "ground_state": {"method": "r²SCAN+rVV10", "program": "dft", "energy_above_hull_meV_per_atom": 64, "band_gap_eV": 1.47, "band_gap_with_spin_orbit_eV": 1.41, "magnetic_order": "none"}, "run_times": {"this_property": ["HSE06 single point with band energies (7 atoms, 72 k-points, bands at 2 k-points): 23 s on 16 vCPUs (Intel Xeon).", "HSE06 single point (7 atoms, 32 k-points): 5 s on 16 vCPUs (AMD EPYC).", "HSE06+SOC single point (7 atoms, 32 k-points): 16 s on 16 vCPUs (AMD EPYC).", "Together these used 12 vCPU-minutes."]}}